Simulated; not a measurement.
{"formula": "TiRu", "space_group": "Pm-3m", "property": "relaxed structure and ground state", "method": {"name": "RPBE", "program": "dft", "in_general": "The crystal is relaxed with density functional theory in a plane-wave PAW code, using RPBE, a GGA functional, with spin. DFT starts from a learned potential's guess (PET-MAD or PET-OMat) where that lies near the starting structure, and from the starting structure too where the guess goes far. A few collinear magnetic orders are tried wherever a moment survives, and the relaxation keeps the starting symmetry unless such an order lowers it. All this is at 0 K, for perfectly ordered crystals, without zero-point energy, spin–orbit coupling, a Hubbard U or long-range dispersion forces."}, "structure": {"cell": {"a": 3.101}, "sites": [["Ti", "1a", 0, 0, 0], ["Ru", "1b", 0.5, 0.5, 0.5]], "relaxed_in": "RPBE", "starting_structure": "a measured one from the Crystallography Open Database", "before_relaxation": {"space_group": "Pm-3m", "cell": {"a": 3.07}, "sites": [["Ti", "1a", 0, 0, 0], ["Ru", "1b", 0.5, 0.5, 0.5]]}}, "values": {"volume_Å3_per_atom": 14.91, "density_g_per_cm3": 8.29, "formation_energy_eV_per_atom": -0.741, "band_gap_eV": 0.0, "magnetic_order": "none"}, "measured": ["Measured at an unlisted temperature: a = 3.070 Å (Russian Metallurgy, page 155, 1973; COD 1537946). The relaxed volume is 3.1% larger."], "notes_on_the_results": {"notes": ["Relaxed TiRu: space group Pm-3m, 2 atoms in the primitive cell, 14.91 Å³ per atom, 8.29 g/cm³", "Neighbours: Ti has 8 Ru at 2.69 Å and 6 Ti at 3.10 Å. Ru has 8 Ti at 2.69 Å and 6 Ru at 3.10 Å.", "Formation energy: −0.741 eV per atom, from hcp Ti (space group P6_3/mmc) and hcp Ru (space group P6_3/mmc).", "Magnetism: no moments. No lower state came from starting with parallel spins.", "Band gap (RPBE): none, so it is a metal. Its electrons could fill whole bands, but these overlap the next by at least 1.55 eV. The density of states at the Fermi level, averaged over about 0.1 eV, is 0.26 per eV per atom."]}, "run_times": {"this_calculation": ["RPBE single point, 4 runs (2 atoms): from 2 s (2,048 k-points, light settings) to 3 s (2,048 k-points, spin-polarised, light settings) on 4 vCPUs, summing to 11 s.", "RPBE relaxation, 2 runs (2 atoms): 4 s (3,456 k-points, 5 steps) and 6 s (6,750 k-points, 4 steps) on 4 vCPUs.", "RPBE single point with band energies (2 atoms, 1,458 k-points, bands at 231 k-points): 3 s on 4 vCPUs (Intel Xeon).", "Together these used 96 vCPU-seconds."]}}